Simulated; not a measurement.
{"formula": "C15H16Br2Cl2O4V", "space_group": "P2/c", "property": "orbital make-up of the electronic states", "method": {"name": "r²SCAN+rVV10, with Löwdin's projections of the states", "program": "our DFT code", "known_error": "In our tests on 61 crystals, our DFT code and VASP agreed within 0.05 eV on a centre and 1 point on a share nine times in ten, but another choice of orbitals often changes a share by 10 to 60% of itself, and typically moves a centre by 0.1 eV, or by 0.3 for an early metal's d and 0.7 for a metal's p."}, "notes": ["Our DFT code projects the states on free atoms' orbitals, made orthogonal by Löwdin's method, and our own script averages over energy, so counts and shares are approximate.", "A shell's centre is the mean energy of the middle 80% of its filled states, over all its element's atoms, and its marks are the means around their 10% and 90% points. Its count includes its share of the bonds, so a formally empty shell has one too.", "What a shell has below the lowest energy that is counted, as in the 2s bands of N, O and F, is left out, so its count can be short.", "Energies are from the valence-band top, and states are counted down to −12 eV. A shell may have gaps between its marks, so its centre is a mean and needn't be a level. Weight in a distant band can pull a mark far out, and the centre too.", "The shares of the highest filled and the lowest empty state are means over any states that are degenerate with them. Those within 0.3 eV can differ, since a flatter band nearby can outweigh that state.", "The rest of the states lies in shells that aren't named, such as most elements' outer s, or in no orbital, as between the atoms. Most metals' empty p shells aren't projected on, so their neighbours' counts and shares take in part of that weight.", "These states are calculated without spin–orbit coupling, which would split Br 4p.", "The remaining notes are on the crystal's structure and ground state.", "Without a U, the gap in r²SCAN+rVV10 of a compound with moments on an open d shell can be several times too narrow.", "r²SCAN+rVV10 can choose the wrong magnetic order, or give one to a crystal that really has none."], "caution": "The crystal's structure or ground state is in some doubt; see the notes after the results.", "structure": {"cell": {"a": 10.587, "b": 6.886, "c": 11.921, "beta": 99.54}, "sites": [["V", "2e", 0, 0.0583, 0.25], ["H", "4g", 0.0767, 0.3419, 0.6857], ["H", "4g", 0.1381, 0.243, 0.9069], ["H", "4g", 0.1378, 0.0451, 0.5608], ["H", "4g", 0.2539, 0.1065, 0.4164], ["H", "4g", 0.2968, 0.4181, 0.5744], ["H", "4g", 0.3366, 0.4383, 0.9612], ["H", "4g", 0.4446, 0.4495, 0.0943], ["H", "4g", 0.415, 0.3188, 0.7497], ["C", "2f", 0.5, 0.7698, 0.25], ["C", "4g", 0.1212, 0.2073, 0.718], ["C", "4g", 0.1546, 0.1559, 0.8353], ["C", "4g", 0.1547, 0.0527, 0.6523], ["C", "4g", 0.2132, 0.0932, 0.2285], ["C", "4g", 0.2142, 0.0268, 0.341], ["C", "4g", 0.2747, 0.2736, 0.1995], ["C", "4g", 0.3445, 0.45, 0.053], ["O", "4g", 0.2806, 0.2823, 0.0887], ["O", "4g", 0.3191, 0.3952, 0.2689], ["Br", "4g", 0.0275, 0.3259, 0.3987], ["Cl", "4g", 0.4777, 0.0859, 0.6245]], "relaxed_in": "r²SCAN+rVV10", "starting_structure": "a measured one from the Crystallography Open Database"}, "values": {"filled_shells": {"V 3d": {"electrons_per_atom": 3.5, "centre_eV": -1.74, "lower_mark_eV": -3.5, "upper_mark_eV": 0.0}, "H 1s": {"electrons_per_atom": 0.7, "centre_eV": -6.34, "lower_mark_eV": -10.0, "upper_mark_eV": -3.4}, "C 2p": {"electrons_per_atom": 2.7, "centre_eV": -5.61, "lower_mark_eV": -9.3, "upper_mark_eV": -2.1}, "O 2p": {"electrons_per_atom": 4.3, "centre_eV": -4.28, "lower_mark_eV": -7.9, "upper_mark_eV": -1.6}, "Br 4p": {"electrons_per_atom": 5.5, "centre_eV": -1.58, "lower_mark_eV": -2.9, "upper_mark_eV": -0.6}, "Cl 3p": {"electrons_per_atom": 5.1, "centre_eV": -3.38, "lower_mark_eV": -6.5, "upper_mark_eV": -2.0}}, "shares_within_0.3_eV_of_the_valence_band_top_percent": {"V 3d": 65, "Br 4p": 27, "C 2p": 6, "the rest": 1}, "shares_within_0.3_eV_of_the_conduction_band_bottom_percent": {"V 3d": 58, "C 2p": 28, "Br 4p": 6, "O 2p": 5, "the rest": 3}, "shares_of_the_highest_filled_state_percent": {"V 3d": 63, "Br 4p": 28, "C 2p": 7, "O 2p": 1, "the rest": 1}, "shares_of_the_lowest_empty_state_percent": {"V 3d": 58, "C 2p": 22, "Br 4p": 9, "O 2p": 6, "the rest": 3}}, "ground_state": {"method": "r²SCAN+rVV10", "program": "our DFT code", "energy_above_hull_meV_per_atom": 239, "magnetic_order": "antiferromagnetic", "kind_of_order_is_decided_in_this_method": false}, "notes_on_the_results": {"notes": ["The remaining notes are on the crystal's structure and ground state.", "The magnetic order is undecided, since the lowest states are too close to rank with confidence.", "The gap depends on the order: in r²SCAN+rVV10 and on the same k-points, another state, with a net moment of 1.0 μB per formula unit, has a gap that is 0.08 eV narrower."]}, "run_times": {"this_property": ["Our DFT code, r²SCAN+rVV10 single point with density of states (80 atoms, 36 k-points, 240-point k-mesh for the density of states, spin-polarised): 33 min on 16 vCPUs (Intel Xeon)."]}}